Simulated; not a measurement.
{"formula": "Ni3PdO6", "space_group": "R3", "property": "effective masses", "method": {"name": "r²SCAN+U without spin–orbit coupling or phonons, as the bare bands' conductivity masses, averaged over each edge's carriers at 300 K", "program": "The DFT code and BoltzTraP2 26.3.1", "known_error": "We have no test on magnets, whose masses depend strongly on the functional and the U."}, "notes": ["A carrier's mass is the harmonic mean over directions.", "The distance to the next band is the least at one k-point, among the states within 0.1 eV of the edge.", "A density-of-states mass is that of one band with both spins which would hold as many carriers.", "The moments are held in their order, which a real crystal may have lost at 300 K. Another order, even of nearly the same energy, can halve or double a heavy mass.", "These masses can depend strongly on the U, and with the same U two codes differed by a quarter in one of our tests. Real carriers in such a crystal may hop as small polarons, which are left out.", "Coordinates of k are in the reciprocal axes of the conventional cell.", "The remaining notes are on the crystal's structure and ground state.", "In our tests on oxides of divalent Mn or Ni, the gap in r²SCAN with a U was mostly too narrow, by up to 1.8 eV.", "r²SCAN+U can choose the wrong magnetic order, or give one to a crystal that really has none."], "caution": "Some of these results are doubtful; see the notes after them.", "values": {"electron_mass_mₑ": 1.7, "electron_masses_by_direction_mₑ": {"in the ab plane": 2.3, "along c": 1.0}, "electron_density_of_states_mass_mₑ": 4.4, "effective_density_of_conduction_states_at_300_K_per_cm3": 2.3e+20, "conduction_bottom_at": "near k = (0.39, −0.14, 0.8)", "distance_to_the_next_conduction_band_of_its_spin_eV": 0.22, "distance_to_the_conduction_bottom_of_the_other_spin_eV": 1.1, "hole_mass_mₑ": 1.5, "hole_masses_by_direction_mₑ": {"in the ab plane": 1.4, "along c": 1.9}, "hole_density_of_states_mass_mₑ": 2.9, "effective_density_of_valence_states_at_300_K_per_cm3": 1.2e+20, "valence_top_at": "near k = (0.39, −0.14, 0.8)", "distance_to_the_next_valence_band_of_its_spin_eV": 0.26, "distance_to_the_valence_top_of_the_other_spin_eV": 0.76}, "structure": {"cell": {"a": 4.979, "c": 13.544}, "sites": [["Ni", "3a", 0, 0, 0], ["Ni", "3a", 0, 0, 0.1977], ["Ni", "3a", 0, 0, 0.4869], ["Pd", "3a", 0, 0, 0.6855], ["O", "9b", 0.0015, 0.2972, 0.0887], ["O", "9b", 0.0224, 0.6983, 0.5941]], "relaxed_in": "r²SCAN+U (U = 2.4 eV on Ni)", "starting_structure": "a calculated one from the Alexandria database"}, "ground_state": {"method": "r²SCAN+U", "program": "dft", "energy_above_hull_meV_per_atom": 27, "magnetic_order": "ferromagnetic"}, "notes_on_the_results": {"notes": ["HSE06 puts the conduction bottom at zone-boundary point k = (0, 0.5, 1), so the electrons' masses may differ from these.", "HSE06 puts the valence top near k = (0.38, −0.12, 0.9), so the holes' masses may differ from these.", "The gap of these bands, 0.40 eV, is well under HSE06's, 1.66, but HSE06 can overstate the gaps of such compounds, so either may be the nearer.", "The real crystal may be a metal, without these band edges.", "The remaining notes are on the crystal's structure and ground state.", "The gap depends on the magnetic order: on the k-points of the final runs in r²SCAN+U, an order with opposed spins at +1.2 meV per Ni has a gap about 0.3 eV wider than the given order's."]}, "run_times": {"this_property": ["r²SCAN+U single point with band energies, 6 runs (10 atoms, 8×8×8 k-mesh, spin-polarised): from 14 s (bands at 2 k-points) to 30 s (bands at 320 k-points) on 16 vCPUs (AMD EPYC), summing to 2.4 min.", "BoltzTraP2, band interpolation and Boltzmann transport (10 atoms, 4 bands, 615 irreducible k-points): 14 s on 4 vCPUs (AMD EPYC).", "Together these used 40 vCPU-minutes."]}}